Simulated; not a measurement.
{"formula": "Pd5PtAl2", "space_group": "Pbam", "property": "Bader charges", "method": {"name": "r²SCAN, with Bader's analysis of the density", "program": "our DFT code", "known_error": "In our tests on over 100 crystals, our DFT code's and VASP's mean charges of an element differed by 0.01 e in the median, and by about 0.3 e at most, in perchlorates, where our DFT code's match a calculation with all the electrons."}, "notes": ["A Bader charge is not an oxidation state: in a salt it's usually smaller, and in an alloy it also counts how the atoms share the space.", "Our own script averages the atoms' charges, and gives any maximum of the density on a bond between two like atoms of a non-metal or metalloid to those atoms.", "Electrons between the atoms, as in an electride, count as an atom's unless the density has a maximum there.", "The values leave out spin–orbit coupling."], "structure": {"cell": {"a": 5.484, "b": 10.971, "c": 3.865}, "sites": [["Pd", "2a", 0, 0, 0], ["Pd", "4g", 0.0046, 0.2492, 0], ["Pd", "4h", 0.247, 0.8733, 0.5], ["Pt", "2c", 0, 0.5, 0], ["Al", "4h", 0.2455, 0.6229, 0.5]], "relaxed_in": "r²SCAN", "starting_structure": "a calculated one from the Alexandria database"}, "values": {"mean_charges_e": {"Pd": -0.52, "Pt": -1.09, "Al": 1.85}, "mean_basin_volumes_Å3": {"Pd": 16.6, "Pt": 19.9, "Al": 6.8}}, "ground_state": {"method": "r²SCAN", "program": "our DFT code", "energy_above_hull_meV_per_atom": 50, "magnetic_order": "none"}, "run_times": {"this_property": ["Our DFT code, r²SCAN single point with Bader charges (16 atoms, 420 k-points): 44 s on 16 vCPUs (Intel Xeon)."]}}